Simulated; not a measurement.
{"material": "amorphous Ge₁₃Te₆₀Se₂₇", "family": "selector and phase-change alloys", "design": {"base": "Te", "second": "Ge", "second_percent": 13, "third": "Se", "third_percent": 27, "fourth": null, "fourth_percent": 0}, "nominal_atomic_percent": {"Ge": 13.0, "Se": 27.0, "Te": 60.0}, "method": "A learned potential (a NEP) cooled 6 melts of about 100 atoms (starting temperature 1200 K) at 0.7 K/ps, under 0.3 GPa, and another, PET-MAD, annealed them. r²SCAN+rVV10 then relaxed each glass's atoms and volume at 0 K. The melts were cooled under a load, which was chosen to bring six trial glasses near their measured densities. So fast a quench leaves more disorder than a real glass has, and the composition may really crystallise or unmix. The cells were relaxed in r²SCAN+rVV10 at one k-point, without spin, first by VASP and then more tightly by our DFT code, which moved a cell's atoms by up to 0.92 Å. The density, the neighbours, the spectrum and HSE06's levels are our DFT code's, of the cells as it left them. The moduli, the formation energy and any dielectric constant are VASP's, of the cells as VASP had left them. A cell counts as relaxed if no force is over 0.15 eV/Å. A learned potential proposes how the ions follow a strain or a field, and directions in which it slides are pinned. That can leave one cell's modulus a fifth too high. The moduli are Voigt's averages, an upper bound. Neighbours are counted within 0.4 Å of the sum of their covalent radii but not across four-membered rings, and their means are over the atoms. The mean bond length averages each kind of bond's median. The formation energy is from the elements' crystals and molecules, whose runs had their own cutoff and k-meshes, with no correction. The electrons' responses are plain r²SCAN's. The spectrum is our DFT code's, of independent electrons on a 2×2×2 mesh, with the empty bands raised by HSE06's shift. Tauc's line is fitted where α is 100,000 to 400,000 per cm. The index is at 1550 nm, from that spectrum alone. The index leaves out the defects' absorption, below the Tauc gap or under 0.25 eV in r²SCAN. From that cut up to the foot of the range of Tauc's fit, or to 0.2 eV above the cut if that is higher, ε₂ is capped by a curve of Tauc's form, (1 − cut/E)², which is scaled to meet the spectrum there, so that ε₂ falls to zero with no step. That shape is a choice. The index's standard error holds the cut and the cap still. A nearly gapless cell's index can be a fifth from the others'. The gap between a cell's HSE06 levels is left out where its gap at Γ in r²SCAN+rVV10 is under 0.25 eV, as such a cell may have a lower state with spin. In plain r²SCAN the mean gap of the cells whose HSE06 gaps are given is 0.56 eV at Γ, but 0.35 eV on the spectrum's mesh, so a gap at Γ can overstate a cell's band gap.", "check_against_measurements": {"summary": "Against measurements on chalcogenide films and glasses, this method's mean error, and its root-mean-square error in a change, were: density 3% low and 4% (32 cases, and 1 with no value); Young's modulus 14% low and 20% (32 cases); index 7% high and 11% (18 cases); dielectric constant κ 4% high and 24% (8 cases, and 2 with no value); Tauc gap 22% low and 29% (27 cases). Over amorphous materials of all sorts, they were 1% high and 2% for 50 bond lengths, and 1% high and 13% for 53 coordination numbers. Between like materials the Tauc gap did no better than predicting no change. There were too few cases to judge dielectric constant κ. No formation energy or thermal conductivity was compared. The check didn't have the cap on the spectrum, or our DFT code's relaxation, spectra and levels, so the errors with those are untested.", "properties": {"density": {"bar": "met", "least_change_taken_as_resolved": "10%"}, "Young's modulus": {"bar": "missed, with an error in a change of 20%, against a bar of 13% and 44% for predicting no change", "least_change_taken_as_resolved": "22%"}, "refractive index": {"bar": "missed, with an error in a change of 11%, against a bar of 3.5% and 22% for predicting no change", "least_change_taken_as_resolved": "13%"}, "mean bond length": {"bar": "missed, with an error in a change of 2.7% among films, against a bar of 2% and 22% for predicting no change", "least_change_taken_as_resolved": "4%"}, "mean coordination number": {"bar": "missed, with an error in a change of 13% (15% among films), against a bar of 10% and 69% for predicting no change", "least_change_taken_as_resolved": "17%"}}, "failed": {"Tauc gap, between like materials": "an error in a change of 29%, against a bar of 9% and 24% for predicting no change"}}, "density_g_per_cm3": {"mean": 5.177, "standard_error": 0.032, "cells": 6}, "youngs_modulus_gpa": null, "refractive_index": {"mean": 3.634, "standard_error": 0.058, "cells": 6}, "tauc_gap_ev": {"mean": 0.873, "standard_error": 0.046, "cells": 6}, "mean_coordination": {"mean": 2.347, "standard_error": 0.02, "cells": 6}, "mean_bond_length_angstrom": {"mean": 2.614, "standard_error": 0.005, "cells": 6}, "formation_energy_ev_per_atom": {"mean": 0.009, "standard_error": 0.002, "cells": 6}, "reuss_lower_bound_on_youngs_modulus_gpa": null, "neighbours": {"Ge": {"Se": {"number": 3.077, "median_distance_angstrom": 2.384}, "Te": {"number": 0.923, "median_distance_angstrom": 2.611}}, "Se": {"Ge": {"number": 1.481, "median_distance_angstrom": 2.384}, "Se": {"number": 0.037, "median_distance_angstrom": 2.358}, "Te": {"number": 0.475, "median_distance_angstrom": 2.6}}, "Te": {"Ge": {"number": 0.2, "median_distance_angstrom": 2.611}, "Se": {"number": 0.214, "median_distance_angstrom": 2.6}, "Te": {"number": 1.733, "median_distance_angstrom": 2.798}}}, "spectrum": {"note": "Near and below the gap it includes the defect states that so fast a quench leaves. There one cell's transition can dominate, and so coarse a mesh can exaggerate it. Points that those lowest transitions dominate are left out.", "photon_energy_ev": [0.9, 1.4, 1.9, 2.4, 2.9, 3.4, 3.9], "epsilon_2": [3.037, 5.065, 10.043, 13.196, 13.619, 11.827, 8.828]}, "each_cells_hse06_gap_between_levels_at_gamma_ev": [1.02, 1.022, null, null, 0.843, 0.464], "hse06_shift_of_the_spectrum_ev": 0.345, "each_cells_refractive_index": [3.717, 3.396, 3.655, 3.616, 3.825, 3.583], "notes_on_the_results": {"why_null": "Values of youngs_modulus_gpa and reuss_lower_bound_on_youngs_modulus_gpa that aren't known to be sound are left out.", "remarks": ["Cell 1 gave no response to a field. The electrons didn't reach self-consistency.", "Cell 2 gave no response to a field. As VASP had left it, its electrons didn't converge along every axis, and its response is left out.", "Cell 3 gave no response to a field. As VASP had left it, its gap in r²SCAN is under 0.25 eV, which is too narrow for a finite field.", "Cell 4 gave no response to a field. As VASP had left it, its gap in r²SCAN is under 0.25 eV, which is too narrow for a finite field.", "HSE06's highest filled and lowest empty levels at Γ may be a defect's.", "HSE06's shift is how much further apart it puts the six levels on each side of the gap, on average, than r²SCAN does.", "Tauc's line is fitted to the cells' mean r²SCAN spectrum of independent electrons, raised by HSE06's shift, where α is 100,000 to 400,000 cm⁻¹.", "The cells that have a spectrum have a mean density of 5.177 g/cm³.", "The index depends on the place and the shape of its cut. With a linear ramp from 0.2 eV below the cut to 0.2 eV above it, in place of the cap, it would be 3.740."]}, "run_times": ["melt and quench on a learned NEP in LAMMPS, and an anneal on PET-MAD-S 1.6, 6 runs (100 atoms): 1,066 to 1,395 s each on 4 vCPUs (AMD EPYC).", "r²SCAN+rVV10 relaxation in our DFT code, 6 runs (100 atoms): 89 to 633 s each on 8 vCPUs (AMD EPYC, Intel Xeon).", "r²SCAN optical spectrum and HSE06 levels in our DFT code, 6 runs (100 atoms): 134 to 392 s each on 16 vCPUs (AMD EPYC, Intel Xeon)."]}